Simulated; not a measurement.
{"formula": "Rb3K2TeO6", "space_group": "C2/m", "property": "magnetic ground state among collinear orders", "method": {"name": "r²SCAN", "program": "dft", "known_error": "On oxides and halides that come out as metals without a U in our tests, it told rightly whether a magnet has a net moment or is an antiferromagnet in 25 of 44, and gave moments to 32 of 38 that have no magnetic order. Its competing phases and elements may have used any of our builds. Put on one zero, their energies agreed within 0.13 meV per atom in nine of ten, but about one magnetic run in fifty ended in another state."}, "notes": ["The moments are spins alone, and a site's is that within a sphere whose radius is about 0.4 of its atom's shortest bond.", "A label such as O1 counts that element's sites, in the structure's order.", "The values with spin–orbit coupling rest on a further run, with no atom moved and the spins started along c. All the others leave it out.", "Without a U, r²SCAN can turn an insulating oxide or halide with moments into a metal.", "r²SCAN can give a metal moments that are too large, or that the real one lacks, and can choose the wrong order."], "caution": "Some of these results are doubtful; see the notes after them.", "structure": {"cell": {"a": 6.532, "b": 11.18, "c": 6.506, "beta": 109.57}, "sites": [["Rb", "2a", 0, 0, 0], ["Rb", "4g", 0, 0.3236, 0], ["K", "4h", 0, 0.1658, 0.5], ["Te", "2d", 0, 0.5, 0.5], ["O", "4i", 0.3201, 0, 0.6865], ["O", "8j", 0.1841, 0.3763, 0.6822]], "relaxed_in": "r²SCAN", "starting_structure": "a calculated one from the Alexandria database"}, "values": {"magnetic_order": "ferromagnetic", "kind_of_order_is_decided_in_this_method": false, "net_moment_μB_per_formula_unit": 1.0, "magnetisation_T": 0.052, "site_moments_μB": {"O1": 0.16, "O2": 0.15}, "spin_polarisation_at_fermi_level_percent": -100, "whole_band_gap_of_the_insulating_spin_eV": 3.07, "with_spin_orbit": {"sizes_of_spin_moments_μB": {"O": 0.15}, "net_spin_moment_μB_per_formula_unit": 1.0}, "without_it_on_the_same_k_points": {"sizes_of_spin_moments_μB": {"O": 0.15}, "net_spin_moment_μB_per_formula_unit": 1.0}, "list_of_orders": [{"order": "parallel spins", "energy_meV_per_magnetic_atom": 0}, {"order": "spins opposed in none of the O1–O1 pairs at 3.97 Å, none at 4.07 Å and all at 6.04 Å", "energy_meV_per_magnetic_atom": 0.8}, {"order": "spins opposed in all of the O1–O1 pairs at 3.97 Å, all at 4.07 Å and half at 6.04 Å", "energy_meV_per_magnetic_atom": 1.9}, {"order": "spins opposed in none of the O1–O1 pairs at 3.97 Å, all at 4.07 Å and half at 6.04 Å", "energy_meV_per_magnetic_atom": 2.5}]}, "ground_state": {"method": "r²SCAN", "program": "dft", "energy_above_hull_meV_per_atom": 69}, "notes_on_the_results": {"notes": ["By their coarse meshes of k-points, the list's energies can be several meV off.", "The polarisation is averaged over about 0.1 eV, and is negative since it favours the minority spin.", "The magnetic order is undecided, since the lowest states are too close to rank with confidence. One of them has opposed spins and no net moment, and the values are for another.", "This is the lowest state found from 13 collinear starts. The list's distances and energies, per O, are from rougher runs with fewer k-points, on the structure relaxed from parallel spins. With the full k-points, and relaxed only where that promised a gain, the best other state lies 0.9 meV per O higher. The list leaves out further states, from +2.5 up.", "The ground state's Fermi level lies about 0.1 eV below a gap of about 2.6 eV, with 1 hole between them for every 12 atoms. It is a half-metal, with its gap in the majority spin."]}}